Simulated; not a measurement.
{"formula": "Cs2LiMnCl6", "space_group": "C2/m", "property": "effective masses", "method": {"name": "r²SCAN+U+rVV10 without spin–orbit coupling or phonons, as the bare bands' conductivity masses, averaged over each edge's carriers at 300 K", "program": "The DFT code and BoltzTraP2 26.3.1"}, "notes": ["A carrier's mass is the harmonic mean over directions.", "The distance to the next band is the least at one k-point, among the states within 0.1 eV of the edge.", "A density-of-states mass is that of one band with both spins which would hold as many carriers.", "The moments are held in their order, which a real crystal may have lost at 300 K. Another order, even of nearly the same energy, can halve or double a heavy mass.", "These masses can depend strongly on the U, and with the same U two codes differed by a quarter in one of our tests. Real carriers in such a crystal may hop as small polarons, which are left out.", "Coordinates of k are in the reciprocal axes of the conventional cell.", "The remaining notes are on the crystal's structure and ground state.", "In our tests on five chlorides and bromides, the gap in r²SCAN with a U was up to 1.5 eV too narrow.", "r²SCAN+U+rVV10 can choose the wrong magnetic order, or give one to a crystal that really has none."], "caution": "Some of these results are doubtful; see the notes after them.", "structure": {"cell": {"a": 12.533, "b": 7.021, "c": 6.028, "beta": 90.7}, "sites": [["Cs", "4i", 0.3278, 0, 0.753], ["Li", "2a", 0, 0, 0], ["Mn", "2c", 0, 0, 0.5], ["Cl", "4i", 0.1634, 0, 0.2458], ["Cl", "8j", 0.0749, 0.2341, 0.7261]], "relaxed_in": "r²SCAN+U+rVV10 (U = 1.7 eV on Mn)", "starting_structure": "a calculated one, made by putting other elements into a structure from the Materials Project or the Crystallography Open Database and relaxing it with the learned potential PET-OMat"}, "values": {"electron_mass_mₑ": 3.9, "electron_masses_by_direction_mₑ": {"along b": 1.5, "at 3° from a": 17, "at 3° from the normal to the ab plane": 24}, "electron_density_of_states_mass_mₑ": 4.5, "effective_density_of_conduction_states_at_300_K_per_cm3": 2.4e+20, "conduction_bottom_at": "near k = (0.02, 0.5, 0.5)", "distance_to_the_next_conduction_band_of_its_spin_eV": "over 5", "distance_to_the_conduction_bottom_of_the_other_spin_eV": 2.63, "hole_mass_mₑ": 3.4, "hole_masses_by_direction_mₑ": {"along a": 1.4, "along b": 8.4, "along c": 40}, "hole_density_of_states_mass_mₑ": 3.8, "effective_density_of_valence_states_at_300_K_per_cm3": 1.8e+20, "valence_top_at": "Γ", "distance_to_the_next_valence_band_of_its_spin_eV": 0.65, "distance_to_the_valence_top_of_the_other_spin_eV": 0.66}, "ground_state": {"method": "r²SCAN+U+rVV10", "program": "dft", "energy_above_hull_meV_per_atom": 0, "magnetic_order": "ferromagnetic", "kind_of_order_is_decided_in_this_method": false}, "notes_on_the_results": {"notes": ["Electrons, whose edge lies at a point near k = (0.02, 0.5, 0.5): 1.52 mₑ along b, 16.9 at 3° from a and 23.5 at 3° from the normal to the ab plane, with a harmonic mean of 3.95. Their density-of-states mass, that of one band with both spins which would hold as many carriers as all their valleys do, is 4.48 mₑ. At the edge's own wavevector, the next band of its spin lies 6.66 eV higher. Among the states within 0.1 eV of the edge, that vertical distance falls to about 5.79 eV. The other spin's edge lies about 2.63 eV higher.", "The gap of these bands, 0.53 eV, is well under HSE06's, 1.62, but HSE06 can overstate the gaps of such compounds, so either may be the nearer.", "The real crystal may be a metal, without these band edges.", "The remaining notes are on the crystal's structure and ground state.", "The crystal's relaxation began in space group P-3m1 with 10 atoms in the primitive cell, and didn't keep that symmetry.", "The magnetic order is undecided, since the lowest states are too close to rank with confidence."], "on_the_method": {"known_error": "We have no test on magnets or on bands as narrow as its electrons' and holes', whose masses depend strongly on the functional and the U, and whose real carriers often hop as small polarons."}}, "run_times": {"this_property": ["r²SCAN+U+rVV10 single point with band energies, 6 runs (10 atoms, 162 k-points, spin-polarised): from 11 s (bands at 1 k-point) to 29 s (bands at 320 k-points) on 16 vCPUs (AMD EPYC), summing to 2.0 min.", "BoltzTraP2, band interpolation and Boltzmann transport (10 atoms, 2 bands, 569 irreducible k-points): 5 s on 4 vCPUs (AMD EPYC).", "Together these used 33 vCPU-minutes."]}}